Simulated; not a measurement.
{"formula": "EuOsIrSi2", "space_group": "I-4m2", "property": "Mössbauer parameters", "of": {"nucleus": "193Ir"}, "method": {"name": "r²SCAN", "program": "dft", "known_error": "These runs use the DFT code's usual PAW data, as the ground state did."}, "notes": ["The hyperfine field rests on the calculated magnetic order, leaves out its orbital and dipolar parts, which can be as large, and isn't given as a value. It has hardly been tested at this nucleus, and may be several times off.", "Spin–orbit coupling is left out, which can move the gradients at and beside Eu, Os and Ir. In our tests it moved some heavy elements' by next to nothing, and Bi's in Bi₂Se₃ by over half.", "The gradients are those of the magnetic state, whose order, uneven filling of the orbitals or slight distortion can give a site a gradient or an asymmetry that the structure's symmetry forbids.", "The remaining notes are on the crystal's structure and ground state.", "r²SCAN puts Eu's filled 4f levels too high, which narrows the gap of a compound of divalent Eu or closes it, and its volume can be 5% too small. It also binds trivalent Eu too weakly, by about 0.6 eV for each Eu atom beyond its usual error, in our test against measurement.", "r²SCAN can choose the wrong magnetic order in a metal."], "structure": {"cell": {"a": 4.158, "c": 9.99}, "sites": [["Eu", "2a", 0, 0, 0], ["Os", "2c", 0, 0.5, 0.25], ["Ir", "2d", 0, 0.5, 0.75], ["Si", "4e", 0, 0, 0.3677]], "relaxed_in": "r²SCAN", "starting_structure": "a guess, made by putting other elements into another crystal's structure, and relaxing or resizing it with learned potentials"}, "values": {"sites": {"Ir": {"isomer_shift_mm_per_s": 0.0, "quadrupole_splitting_mm_per_s": 2.35, "Vzz_1e21_V_per_m2": 15.2, "asymmetry": 0, "Vzz_axis": "along c", "contact_hyperfine_field_T": null}}}, "ground_state": {"method": "r²SCAN", "program": "dft", "energy_above_hull_meV_per_atom": 0, "magnetic_order": "ferromagnetic"}, "notes_on_the_results": {"notes": ["The parameters are for atoms at rest. Velocities are for the γ ray of 73 keV. The splitting has the sign of eQVzz, for the ground level's tabulated quadrupole moment Q of +751 mb (Stone, IAEA, INDC(NDS)-0833, 2021).", "At Ir the calculation gives a contact hyperfine field of −11.2 T, counted as positive along the crystal's net spin moment.", "By Löwdin's projections in the DFT code, Ir's d orbitals hold 8.08 electrons, and dxy + dx²−y² − (dxz + dyz)/2 − dz² is −0.17, with z along the axis of Vzz. These counts move charge from anions to cations, so they compare only between sites with like neighbours, and to about 0.03 electron. A positive imbalance makes Vzz more positive, but uneven p orbitals, which aren't counted, often outweigh it.", "The isomer shift is against Ir metal, from the density at the nucleus by a straight line that is fitted to the measured shifts of 7 sites. So few sites make the known error itself unsure, and five of them are complex ions, which we calculated in salts of our own choice."]}, "run_times": {"this_property": ["r²SCAN single point with electric field gradients (5 atoms, 4,800 k-points, spin-polarised): 6.4 min on 4 vCPUs (Intel Xeon).", "r²SCAN single point with electric field gradients on a coarser k-mesh as a check (5 atoms, 2,025 k-points, spin-polarised): 2.1 min on 4 vCPUs (Intel Xeon).", "r²SCAN single point (5 atoms, 1,152 k-points, spin-polarised): 75 s on 4 vCPUs (Intel Xeon).", "Together these used 39 vCPU-minutes."]}}